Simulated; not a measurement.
{"what": "The least recoil energy that knocks Cl off a surface, as in sputtering and in the ion step of plasma atomic layer etching", "surface": "chlorinated α-Al₂O₃(0001), with 5.1 terminal Cl and 5.1 bridging OH per nm²", "kick": "It's given to the Cl atom, along the outward normal.", "series": "Other records change the material, its ending, the modifier, its coverage, the kicked atoms or the angle.", "method": "Born–Oppenheimer molecular dynamics in plane-wave PAW DFT, with r²SCAN in VASP, a cutoff of 400 eV and no dipole correction. It has Γ alone, Gaussian smearing of 0.08 eV, whose free energy it follows, and the PAW files Al, Cl, H and O.", "search": "The kicked atoms are given one common velocity, and the rest start still, at 0 K. Velocity Verlet moves them on VASP's forces, with no thermostat and a time step that keeps each move under about 0.1 Å. As bonds stretch, the electrons are solved again from spin-polarised starts, and a lower state is taken. A trial near the threshold then goes back to about where that state became the lower. The energy that it still gains is added to the outward motion of the kicked atoms and their ligands. A trial ends once the leading atom has turned back, or has come clear, with whatever it carries, by 2.5 Å more than the covalent radii's sum and at least 4 Å, or by 0.8 Å less once it's over the whole slab and pulled by under 0.2 eV/Å. One that does neither in 1.6 ps or 700 steps, or that nears the slab's next image, counts as not leaving. One that is clear counts as leaving if it has energy to spare. That is its kinetic energy along the normal, less the binding that remains and the numerical drift of the total energy, of which a hot molecule, or one with atoms that weren't kicked, is charged only its rise's share. The binding comes from the slab and the fragment calculated apart, each neutral and as it stands. Kicks are tried until one that takes it off and one that doesn't lie within 6%. That assumes that a stronger kick never does less, which can fail where the atom runs into others or can take them with it. Where that seemed likely, a weaker kick was tried too.", "limits": "This is one site and one direction, and counts only the first flight. What leaves is taken to be neutral, and the electrons stay in their lowest state that was found. Their total spin is free to change, which a real flight may be too quick for, and would then cost more. There are no vibrations, which would spread the threshold, and no spin–orbit coupling, which would lower it for a heavy open-shell atom. It isn't the ion energy at which sputtering begins, since an ion passes on only part of its energy, and that has to be turned outwards.", "check_against_measurements": "Three thresholds in r²SCAN were checked against electron-beam damage. A threshold's largest part is the energy to free an atom, which was checked by 24 elements' cohesive energies, without zero-point or spin–orbit terms. In r²SCAN those are a mean of 0.36 eV (6%) off, and the differences between elements 0.51 eV (25%), of which 94% have the right sign. The three thresholds meet the marks that were set beforehand, and those differences miss theirs, of 20%. Neither check has a surface of this sort, so it's unchecked.", "slab": "Al₅₆Cl₁₄H₁₄O₈₄, over 137 Å². The slab was cut from the bulk crystal, with 4 Al–O₃–Al layers, of which the lowest is held. One HCl was split at each outer Al. Its back has the same ending, which is held too. Its lattice is r²SCAN+rVV10's, from our DFT code. Its free atoms were relaxed in r²SCAN in VASP, to a largest force of 0.03 eV/Å.", "threshold_in_r²SCAN": {"eV": 6.32, "between_eV": [6.126, 6.463], "found": "where the spare energy vanishes, by interpolation", "the_Cl_leaves_just_above_it_as": "Cl", "ratio_to_the_frozen_removal_energy": 1.17}, "the_kicked_atoms": {"about": "In r²SCAN, before the kick. Bonds are judged by distance, up to 1.25 times the covalent radii's sum, but none is counted between a compound's cations, and only one for an H on a non-metal. Bader's charges scatter by about 0.1 e between like atoms.", "kicked_mass_Da": 35.5, "depth_of_the_Cl_under_the_highest_atom_Å": 0.0, "bonds_to_the_rest_Å": {"Cl–Al": [2.09]}, "Bader_charges_e": {"the_kicked_Cl": -0.79, "mean_of_the_atoms_that_hold_it": {"Al": 2.45}}, "the_slab's_gap_on_these_k_points_eV": 6.02}, "frozen_removal_energy": {"about": "The energy to take the kicked atoms far away with every atom frozen, theirs and the slab's, as single points on the r²SCAN structure. The slab and the free atoms are each neutral, and each the lowest that a few starting spins led to. The other methods start from r²SCAN's electronic states, and only rVV10 has long-range dispersion. Nothing relaxes, so it's more than a desorption energy.", "eV": {"r²SCAN": 5.39, "r²SCAN+rVV10": 5.5, "PBEsol": 5.51, "RPBE": 5.07, "HSE06": 5.33}, "the_methods": "agree that it costs energy", "spread_eV": 0.44, "spread_%_of_r²SCAN's": 8.1, "moments_in_r²SCAN_μB": {"free Cl": 1, "the slab that is left": 1.0}}, "trials_in_r²SCAN": [{"kick_eV": 6.126, "outcome": "Cl comes clear, but would fall back", "after_fs": 94, "steps_calculated": 63, "highest_rise_Å": 2.84, "kinetic_energy_along_the_normal_eV": 0.4, "binding_that_remains_eV": 0.58, "spare_eV": -0.23, "gained_by_changes_of_spin_state_eV": 0.01, "drift_of_the_total_energy_%_of_the_kick": 0.7}, {"kick_eV": 6.463, "outcome": "Cl leaves", "after_fs": 84, "steps_calculated": 64, "highest_rise_Å": 2.88, "kinetic_energy_along_the_normal_eV": 0.76, "binding_that_remains_eV": 0.55, "spare_eV": 0.17, "gained_by_changes_of_spin_state_eV": 0.02, "drift_of_the_total_energy_%_of_the_kick": 0.7}, {"kick_eV": 7.853, "outcome": "Cl leaves", "after_fs": 64, "steps_calculated": 49, "highest_rise_Å": 2.95, "kinetic_energy_along_the_normal_eV": 2.29, "binding_that_remains_eV": 0.4, "spare_eV": 1.84, "gained_by_changes_of_spin_state_eV": 0.02, "drift_of_the_total_energy_%_of_the_kick": 0.6}], "the_slowest_flight_that_left": {"about": "In r²SCAN, after the kick of 6.463 eV. The rise, the kinetic energy and the pull are along the normal, for the centre of mass of the kicked atoms with any ligands that hung on them, less any that have broken away. Their moment is that within the PAW spheres, which hold only part of it.", "columns": ["fs", "rise_Å", "kinetic_energy_eV", "the_cell's_potential_energy_eV", "pull_back_eV_per_Å", "moment_μB"], "rows": [[8.8, 0.5, 5.35, 1.09, 3.21, 0.0], [19.3, 1.02, 3.72, 2.56, 2.92, 0.0], [31.3, 1.51, 2.44, 3.77, 2.33, 0.0], [47.8, 2.03, 1.45, 4.8, 1.35, 0.34], [67.3, 2.53, 0.96, 5.32, 0.7, 0.44]], "hardest_pull_eV_per_Å": 3.24, "at_a_rise_of_Å": 0.66, "as_Cl_comes_clear": {"angle_from_the_normal_deg": 2, "kinetic_energy_of_its_sideways_motion_eV": 0.0, "kinetic_energy_of_the_slab_eV": 0.26, "largest_move_of_an_atom_of_the_slab_Å": 0.43}}, "least_energy_of_a_particle_that_could_give_the_kick": {"about": "By the kinematics of one elastic head-on collision, from the r²SCAN threshold. They hold only for one direct hit from behind the atom, as by an electron that has crossed a thin foil, and aren't thresholds for a plasma's ions.", "an_ion_eV": {"He": 17.3, "Ne": 6.84, "Ar": 6.34, "Kr": 7.56, "Xe": 9.44}, "an_electron_keV": 93.6}, "tests_of_the_method": {"The frozen removal energy in r²SCAN on a shifted 2×2 mesh": {"eV": 5.4, "difference_eV": 0.01, "difference_%": 0.1}}, "structure": {"about": "In Å, with atoms counted from 0.", "cell": [[12.576, 0.0, 0.0], [-6.288, 10.891, 0.0], [0.0, 0.0, 26.0]], "symbols": ["Cl", "Cl", "Cl", "Cl", "Cl", "Cl", "Cl", "H", "H", "H", "H", "H", "H", "H", "Al", "Al", "Al", "Al", "Al", "Al", "Al", "O", "O", "O", "O", "O", "O", "O", "O", "O", "O", "O", "O", "O", "O", "O", "O", "O", "O", "O", "O", "O", "Al", "Al", "Al", "Al", "Al", "Al", "Al", "Al", "Al", "Al", "Al", "Al", "Al", "Al", "O", "O", "O", "O", "O", "O", "O", "O", "O", "O", "O", "O", "O", "O", "O", "O", "O", "O", "O", "O", "O", "Al", "Al", "Al", "Al", "Al", "Al", "Al", "Al", "Al", "Al", "Al", "Al", "Al", "Al", "O", "O", "O", "O", "O", "O", "O", "O", "O", "O", "O", "O", "O", "O", "O", "O", "O", "O", "O", "O", "O", "Al", "Al", "Al", "Al", "Al", "Al", "Al", "Al", "Al", "Al", "Al", "Al", "Al", "Al", "O", "O", "O", "O", "O", "O", "O", "O", "O", "O", "O", "O", "O", "O", "O", "O", "O", "O", "O", "O", "O", "Al", "Al", "Al", "Al", "Al", "Al", "Al", "H", "H", "H", "H", "H", "H", "H", "Cl", "Cl", "Cl", "Cl", "Cl", "Cl", "Cl"], "positions": [[7.958, 1.451, 2.0], [2.557, 7.667, 2.0], [7.07, 6.114, 2.0], [-1.926, 9.218, 2.0], [3.473, 2.996, 2.0], [-1.035, 4.543, 2.0], [6.163, 10.778, 2.001], [9.84, 2.75, 3.829], [4.453, 8.972, 3.831], [0.86, 5.86, 3.831], [-3.632, 7.416, 3.831], [-0.038, 10.528, 3.832], [1.761, 1.189, 3.833], [5.354, 4.301, 3.833], [3.446, 3.079, 4.087], [-1.046, 4.635, 4.087], [-1.944, 9.303, 4.087], [7.04, 6.192, 4.087], [2.547, 7.748, 4.087], [6.141, 10.86, 4.087], [7.937, 1.525, 4.087], [0.312, 5.756, 4.629], [3.905, 8.868, 4.629], [-0.585, 10.424, 4.63], [4.805, 4.2, 4.631], [9.296, 2.645, 4.631], [1.212, 1.088, 4.631], [-4.177, 7.312, 4.631], [5.598, 6.847, 4.8], [2.005, 3.735, 4.8], [10.987, 0.624, 4.8], [-3.385, 9.958, 4.801], [-2.487, 5.291, 4.801], [6.496, 2.179, 4.801], [1.106, 8.403, 4.801], [1.988, 10.87, 4.827], [2.886, 6.202, 4.827], [6.479, 9.314, 4.828], [7.378, 4.646, 4.828], [-1.605, 7.758, 4.828], [-0.706, 3.09, 4.828], [3.785, 1.535, 4.829], [4.44, 5.794, 5.639], [3.542, 10.462, 5.64], [0.847, 2.682, 5.64], [-0.051, 7.35, 5.64], [-4.543, 8.906, 5.64], [5.338, 1.126, 5.641], [8.931, 4.238, 5.641], [10.819, 2.076, 5.984], [5.428, 8.299, 5.984], [1.836, 5.188, 5.984], [0.937, 9.856, 5.985], [-2.656, 6.744, 5.984], [2.734, 0.52, 5.985], [6.327, 3.632, 5.985], [2.512, 9.414, 6.879], [-1.082, 6.302, 6.88], [-0.183, 1.634, 6.879], [4.308, 0.078, 6.88], [3.41, 4.746, 6.879], [7.901, 3.19, 6.88], [7.003, 7.858, 6.88], [1.356, 6.769, 6.911], [10.339, 3.658, 6.912], [2.254, 2.102, 6.912], [6.746, 0.546, 6.912], [4.949, 9.881, 6.911], [-3.136, 8.325, 6.912], [5.847, 5.214, 6.911], [0.627, 4.076, 6.923], [9.609, 0.964, 6.922], [-0.271, 8.744, 6.923], [4.22, 7.188, 6.922], [-4.763, 10.299, 6.923], [5.118, 2.52, 6.923], [8.711, 5.632, 6.923], [-0.911, 4.671, 7.737], [8.071, 1.559, 7.737], [2.681, 7.783, 7.737], [3.58, 3.115, 7.738], [-1.81, 9.338, 7.738], [12.562, 0.004, 7.737], [7.173, 6.227, 7.738], [0.915, 2.585, 8.243], [0.017, 7.253, 8.243], [3.61, 10.364, 8.242], [4.509, 5.697, 8.243], [9.0, 4.141, 8.243], [-4.474, 8.809, 8.243], [5.407, 1.029, 8.243], [-0.623, 3.18, 9.058], [-1.522, 7.847, 9.059], [2.97, 6.291, 9.058], [8.36, 0.068, 9.059], [3.868, 1.624, 9.059], [6.562, 9.403, 9.059], [7.461, 4.736, 9.059], [1.343, 8.267, 9.069], [2.241, 3.599, 9.069], [11.224, 0.488, 9.069], [6.733, 2.043, 9.069], [-2.25, 5.155, 9.069], [-3.149, 9.823, 9.069], [5.834, 6.711, 9.069], [0.188, 5.622, 9.102], [9.171, 2.51, 9.102], [-0.71, 10.289, 9.102], [3.781, 8.733, 9.102], [1.086, 0.954, 9.102], [8.272, 7.178, 9.102], [4.68, 4.066, 9.102], [10.744, 2.069, 10.002], [1.761, 5.18, 10.001], [0.863, 9.847, 10.002], [-2.73, 6.736, 10.002], [2.66, 0.512, 10.002], [5.354, 8.292, 10.002], [6.253, 3.624, 10.002], [-0.842, 4.576, 10.334], [8.14, 1.464, 10.335], [2.75, 7.688, 10.334], [-1.741, 9.244, 10.335], [3.649, 3.02, 10.335], [7.241, 6.132, 10.335], [-6.233, 10.8, 10.335], [0.709, 4.161, 11.155], [-0.19, 8.828, 11.155], [5.2, 2.605, 11.155], [9.692, 1.049, 11.155], [4.302, 7.273, 11.155], [-4.681, 10.384, 11.155], [8.793, 5.717, 11.155], [-2.9, 8.192, 11.181], [-2.001, 3.525, 11.181], [1.592, 6.636, 11.18], [6.981, 0.413, 11.181], [2.49, 1.968, 11.181], [6.083, 5.08, 11.181], [5.184, 9.748, 11.181], [2.384, 9.278, 11.353], [3.283, 4.611, 11.354], [7.774, 3.055, 11.354], [-0.31, 1.5, 11.354], [-1.208, 6.167, 11.354], [6.876, 7.723, 11.354], [-2.107, 10.834, 11.354], [9.132, 4.174, 11.899], [4.641, 5.73, 11.899], [-4.342, 8.842, 11.899], [3.742, 10.397, 11.899], [0.15, 7.286, 11.899], [1.048, 2.618, 11.899], [5.539, 1.062, 11.899], [11.719, 1.392, 12.156], [2.737, 4.503, 12.157], [-1.754, 6.059, 12.157], [1.84, 9.169, 12.157], [-2.652, 10.726, 12.157], [6.331, 7.614, 12.157], [7.228, 2.948, 12.156], [4.623, 5.807, 13.984], [5.517, 1.134, 13.984], [0.139, 7.366, 13.984], [1.036, 2.696, 13.984], [9.117, 4.251, 13.984], [-4.358, 8.92, 13.984], [3.719, 10.47, 13.984]], "held_atoms": [0, 1, 2, 3, 4, 5, 6, 7, 8, 9, 10, 11, 12, 13, 14, 15, 16, 17, 18, 19, 20, 21, 22, 23, 24, 25, 26, 27, 28, 29, 30, 31, 32, 33, 34, 35, 36, 37, 38, 39, 40, 41, 42, 43, 44, 45, 46, 47, 48], "kicked_atoms": [161], "direction_of_the_kick": [0, 0, 1], "moves_of_over_0.2_Å_by_the_end_of_the_trial_at_6.463_eV": {"O 130": [0.02, 0.01, 0.22], "O 138": [0.02, 0.0, 0.21], "O 141": [0.1, -0.1, 0.4], "Al 148": [0.02, 0.01, 0.22], "H 155": [0.0, -0.11, 0.32], "Cl 161": [0.0, -0.04, 2.88]}}, "run_times": ["r²SCAN relaxation in VASP (168 atoms): 463 s on 32 vCPUs (AMD EPYC).", "single point in VASP (r²SCAN), 7 runs (167 to 168 atoms): 279 to 536 s each on 32 vCPUs (AMD EPYC, Intel Xeon).", "single points of a free atom or molecule in VASP, in several spin states (r²SCAN) (1 atoms): 31 s on 16 vCPUs (AMD EPYC).", "a leg of a r²SCAN trajectory in VASP, 5 runs (168 atoms): 821 to 4,655 s each on 32 vCPUs (AMD EPYC, Intel Xeon).", "single points in VASP (r²SCAN, r²SCAN+rVV10, PBEsol, RPBE), 2 runs (167 to 168 atoms): 203 to 549 s each on 32 vCPUs (AMD EPYC, Intel Xeon).", "single points of a free atom or molecule in VASP, in several spin states (r²SCAN, r²SCAN+rVV10, PBEsol, RPBE) (1 atoms): 41 s on 16 vCPUs (AMD EPYC).", "r²SCAN single point in VASP, with Bader's charges by critic2 (168 atoms): 152 s on 32 vCPUs (Intel Xeon).", "single points in VASP (r²SCAN, HSE06), 2 runs (167 to 168 atoms): 899 to 1,973 s each on 32 vCPUs (AMD EPYC, Intel Xeon).", "single points of a free atom or molecule in VASP, in several spin states (r²SCAN, HSE06) (1 atoms): 42 s on 16 vCPUs (Intel Xeon)."]}